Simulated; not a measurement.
{"formula": "VRh5Zn2", "space_group": "I4/mmm", "property": "relaxed structure and formation energy", "method": {"name": "r²SCAN", "program": "dft", "known_error": "On alloys and other crystals with few anions or none in our tests, it missed measured formation enthalpies by 0.05 eV per atom and volumes by 1.5% on average. Its competing phases and elements may have used any of our builds. Put on one zero, their energies agreed within 0.13 meV per atom in nine of ten, but about one magnetic run in fifty ended in another state."}, "notes": ["A learned potential took the relaxation's first steps, and DFT finished it. No distortion of lower symmetry was looked for, except any that an order of spins or orbitals brings, so the crystal may be unstable against one.", "The hull is built from a list of measured and predicted phases of these elements, in the same method. Most of those were relaxed by a learned potential and then loosely by DFT, which in a few left the potential's cell as it was.", "In our tests the cohesive energies of 22 transition metals missed by 0.4 eV per atom on average, and a compound carries its elements' errors in proportion.", "The states at the Fermi level are averaged over about 0.1 eV.", "A label such as Rh1 counts that element's sites, in the structure's order.", "The formation energy is relative to bcc V, fcc Rh and hcp Zn.", "Our list of phases has no other structure of this formula, so none was compared."], "values": {"formation_energy_eV_per_atom": -0.403, "energy_above_hull_meV_per_atom": 33, "cohesive_energy_eV_per_atom": 4.76, "band_gap_eV": 0.0, "states_at_fermi_level_per_eV_per_atom": 0.54, "unenhanced_sommerfeld_coefficient_mJ_per_K2_per_mol_of_atoms": 1.27, "density_g_per_cm3": 10.78, "volume_Å3_per_atom": 13.41, "magnetic_order": "none", "dimensions_of_bonding": 3, "is_polar": false, "nearest_neighbours_Å": {"Rh–Zn": 2.62, "Rh–Rh": 2.63, "V–Rh": 2.63}, "neighbours": {"V": "12 Rh (8 at 2.63 and 4 at 2.76 Å) [cuboctahedron]", "Rh1": "8 Rh at 2.63 Å and 4 V at 2.76 Å [cuboctahedron]", "Rh2": "4 Zn (2 at 2.62 and 2 at 2.63 Å), 2 V at 2.63 Å and 6 Rh (2 at 2.63 and 4 at 2.76 Å) [cuboctahedron]", "Zn": "8 Rh (4 at 2.62 and 4 at 2.63 Å) and 4 Zn at 2.76 Å [cuboctahedron]"}, "shortest_distances_of_other_pairs_Å": {"V–Zn": 3.51, "V–V": 3.91}, "lowest_mixture_of_other_formulas": [{"formula": "VRh6Zn5", "space_group": "Cmmm", "share_of_atoms": 0.6, "formation_energy_eV_per_atom": -0.51, "structure_is_from": "Alexandria"}, {"formula": "VRh5", "space_group": "Cmmm", "share_of_atoms": 0.3, "formation_energy_eV_per_atom": -0.291, "structure_is_from": "OQMD"}, {"formula": "VRh3", "space_group": "P6_3/mmc", "share_of_atoms": 0.1, "formation_energy_eV_per_atom": -0.424, "structure_is_from": "the Materials Project"}], "energy_above_that_mixture_meV_per_atom": 33}, "structure": {"cell": {"a": 3.906, "c": 14.062}, "sites": [["V", "2a", 0, 0, 0], ["Rh", "2b", 0, 0, 0.5], ["Rh", "8g", 0, 0.5, 0.1253], ["Zn", "4e", 0, 0, 0.2499]], "relaxed_in": "r²SCAN", "before_relaxation": {"source": "a calculated one from the Alexandria database", "space_group": "I4/mmm", "cell": {"a": 3.934, "c": 14.328}, "sites": [["V", "2a", 0, 0, 0], ["Rh", "2b", 0, 0, 0.5], ["Rh", "8g", 0, 0.5, 0.1247], ["Zn", "4e", 0, 0, 0.2501]]}}, "notes_on_the_results": {"notes": ["The VRh₃ in the mixture lies 9 meV per atom below a measured form, which is in space group Pm-3m (COD 1523066).", "No lower state came from starting with parallel or opposed spins."]}, "run_times": {"relaxation_and_ground_state": ["The learned potential PET-OMat, first guess at the structure, which DFT may not use (8 atoms): 6 s on 4 vCPUs (AMD EPYC).", "r²SCAN single point, 9 runs: from 7 s (8 atoms, 400 k-points, light settings) to 21 s (16 atoms, 196 k-points, spin-polarised, light settings) on 4 vCPUs (AMD EPYC), summing to 1.7 min.", "r²SCAN single point, 2 runs (16 atoms, spin-polarised, light settings): 12 s (200 k-points) and 20 s (288 k-points) on 16 vCPUs (AMD EPYC).", "r²SCAN relaxation (8 atoms, 400 k-points, 6 steps): 18 s on 4 vCPUs (AMD EPYC).", "r²SCAN single point with band energies (8 atoms, 400 k-points, bands at 184 k-points): 18 s on 4 vCPUs (AMD EPYC).", "Together these used 18 vCPU-minutes."]}}